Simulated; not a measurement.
{"reaction": "ReCp(CO)2(PMe3) → ReCp(CO)(PMe3) + CO", "what": "Loss of CO from dicarbonyl(cyclopentadienyl)(trimethylphosphine)rhenium as a neutral molecule, in the gas", "ligands": {"Cp": "cyclopentadienyl", "CO": "carbonyl", "PMe3": "trimethylphosphine"}, "about": "Each species is calculated as one uncharged molecule in vacuum, in its lowest form found, whatever its form in a real solid, liquid or vapour. Molecules are chosen to fill series, and some have never been made.", "series": ["Loss of CO from ReCp(CO)2Z (Z neutral) as a neutral molecule, in the gas"], "method": {"program": "Our DFT code, in Gaussian basis sets, with all electrons and scalar relativity (X2C).", "structures": "Shapes, conformers and spins were searched with the learned potential OrbMol-v2. The lowest few of each spin were then relaxed in PBE0-D3(BJ), which also gave the harmonic vibrations. That used x2c-TZVPPall on C and H, and the energies' basis on other atoms.", "energies": "Single points on those structures, each with a search for lower electronic states, in x2c-TZVPPall (quadruple zeta from K on) with added diffuse functions, and with no counterpoise correction. Open shells are unrestricted, and so is a singlet where that lowers it. Each species has the spin that is lowest in ωB97M-V, which is the main method. ωB97M(2) is a double hybrid. Its second-order term can fail badly for a partly filled d shell, above all in the first row.", "CCSD(T)": "On restricted Hartree–Fock orbitals, in x2c-TZVPPall, plus MP2's change on going to x2c-QZVPPall with added diffuse functions. Hf to Hg instead have cc-pwCVTZ-PP and cc-pwCVQZ-PP, with core potentials. The valence is correlated, with any shells just under it, and the rest is frozen. It isn't extrapolated to a complete basis.", "ωB97M-V in PySCF": "A repeat in a second code, PySCF, on the same structures, in def2-TZVPPD, which has core potentials beyond Kr and otherwise no relativity.", "thermal_terms": "An ideal gas at 1 bar, of rigid rotors with PBE0-D3(BJ)'s unscaled harmonic vibrations. The entropy of modes under about 100 cm⁻¹ is damped by Grimme's formula. Only one conformer counts, so entropies and free energies of floppy molecules are rough. All the methods share these terms, and the spin–orbit shift.", "charges_and_bond_orders": "Intrinsic charges and spin populations come from our DFT code's own form of intrinsic atomic orbitals, and bond orders are Wiberg–Mayer indices in similar orbitals.", "spin_orbit_coupling": "Its shift is that of self-consistent two-component PBE0, in a triple-zeta basis with spin–orbit core potentials on heavy atoms. A light degenerate radical has its first-order lowering instead, and a free F, Cl or Br atom has its hydride's shift plus that lowering (an atom's from our DFT code's built-in PBE atom)."}, "check_against_measurements": "This reaction counts as unchecked, as the check had too few cases like it. On 25 measured binding enthalpies of neutral ligands (mostly CO on transition metals, and amines and ethers on group 13), ωB97M-V is off by a mean of 13 kJ/mol (12%), and misses the marks that were set beforehand.", "check_of_the_search": "Of 139 random reactions that were searched again, with 2.5 times the effort and other random starts, 0 of 263 species and 2 of 32 saddles came out over 4 kJ/mol lower. The largest fall in a barrier was 41 kJ/mol (13%). The reaction enthalpies moved by a mean of 0.1 kJ/mol (0.04%). That leaves out 1 whose repeat hadn't ended.", "doubts": ["Some of these results are doubtful; see the notes after them."], "products_less_reactants": {"enthalpy_at_298_K_kJ_per_mol": {"ωB97M-V": 297.7, "PBE0-D3(BJ)": 328.8, "r²SCAN-D4": 336.4, "ωB97M(2)": 312.4, "CCSD(T)": 299.0, "ωB97M-V in PySCF": 290.3}, "agreement": "The 6 values agree on its sign. They span 46 kJ/mol, or 15% of ωB97M-V's.", "its_parts_kJ_per_mol": {"ωB97M-V electronic energy": 311.8, "spin–orbit shift": -5.2, "PBE0-D3(BJ) zero-point energy": -12.3, "heating to 298 K": 3.4}, "PBE0-D3(BJ)_entropy_at_298_K_J_per_mol_K": 166, "ωB97M-V_Gibbs_energy_at_1_bar_kJ_per_mol": {"298 K": 248, "500 K": 213, "700 K": 179}, "D3(BJ)_dispersion's_part_of_PBE0's_value_kJ_per_mol": 13.7}, "the_broken_bond_in_PBE0-D3(BJ)": {"ligand": "CO", "distances_Å": {"Re–C": 1.888}, "bond_order": 1.27, "relaxed_force_constant_N_per_m": 425, "ligand's_intrinsic_charge_e": -0.21, "ligand's_Bader_charge_e": -0.42, "electronic_energy_to_part_the_unrelaxed_fragments_kJ_per_mol": 372, "their_relaxation_afterwards_kJ_per_mol": {"the rest": -23, "the ligand": -7}}, "ceilings_on_the_rate": {"method": "A rough ceiling, as no path was searched: the equilibrium constant, times the rate at which the two products would rejoin if every collision of hard spheres 5 Å across did so, and at most kT/h. A barrier to rejoining, a change of spin or the need to line up makes the real rate lower, perhaps by powers of ten. It's the forward rate alone, in the high-pressure limit, so a small molecule at a reactor's pressure can be far slower, and a surface far faster. The rates aren't checked against measurements, and an error of 10 kJ/mol changes one 8-fold at 300 °C. The methods share their entropies, whose error can be tenfold too, and isn't in the spread.", "200 °C": {"log10_of_the_rate_per_s": {"ωB97M-V": -14.2, "PBE0-D3(BJ)": -17.6, "r²SCAN-D4": -18.5, "ωB97M(2)": -15.8, "CCSD(T)": -14.3}, "spread_across_methods_in_powers_of_ten": 4.3, "in_ωB97M-V": {"set_by": "the products' parting", "ΔH_kJ_per_mol": 297, "log10_of_the_prefactor_of_exp(−ΔH/RT)_per_s": 18.6}}, "300 °C": {"log10_of_the_rate_per_s": {"ωB97M-V": -8.5, "PBE0-D3(BJ)": -11.3, "r²SCAN-D4": -12.0, "ωB97M(2)": -9.8, "CCSD(T)": -8.6}, "spread_across_methods_in_powers_of_ten": 3.5, "in_ωB97M-V": {"set_by": "the products' parting", "ΔH_kJ_per_mol": 296, "log10_of_the_prefactor_of_exp(−ΔH/RT)_per_s": 18.5}}, "400 °C": {"log10_of_the_rate_per_s": {"ωB97M-V": -4.5, "PBE0-D3(BJ)": -6.9, "r²SCAN-D4": -7.5, "ωB97M(2)": -5.6, "CCSD(T)": -4.6}, "spread_across_methods_in_powers_of_ten": 3.0, "in_ωB97M-V": {"set_by": "the products' parting", "ΔH_kJ_per_mol": 296, "log10_of_the_prefactor_of_exp(−ΔH/RT)_per_s": 18.5}}}, "species": [{"species": "ReCp(CO)2(PMe3)", "name": "dicarbonyl(cyclopentadienyl)(trimethylphosphine)rhenium", "formula": "C10H14O2PRe", "spin": "singlet", "spins_tried": ["singlet", "triplet", "quintet"], "starts_relaxed": {"by the learned potential": 46, "by DFT, until clearly higher": 7}, "in_PBE0-D3(BJ)": {"bonds_to_the_centre": [{"ligand": "Cp", "count": 1, "binds": "by 5 of its 5 possible donor atoms", "distances_Å": {"Re–C": [2.281, 2.281, 2.305, 2.309, 2.31]}, "sum_of_those_bonds'_orders": 1.24, "ligand's_intrinsic_charge_e": -0.35}, {"ligand": "CO", "count": 2, "distances_Å": {"Re–C": 1.888}, "bond_order": 1.27, "relaxed_force_constant_N_per_m": 425, "ligand's_intrinsic_charge_e": -0.21}, {"ligand": "PMe3", "count": 1, "distances_Å": {"Re–P": 2.314}, "bond_order": 0.73, "relaxed_force_constant_N_per_m": 237, "ligand's_intrinsic_charge_e": 0.36}], "angles_degrees": {"C–Re–C": [90], "C–Re–Cp": [127], "C–Re–P": [88], "Cp–Re–P": [125]}, "centre's_charge_e": {"intrinsic": 0.4, "Bader": 1.01}, "dipole_moment_D": 4.96, "highest_filled_level_eV": -5.85, "orbital_gap_eV": 5.43, "zero_point_energy_kJ_per_mol": 570.6, "entropy_at_298_K_J_per_mol_K": 533, "strongest_harmonic_infrared_bands_[cm⁻¹,km/mol]": [[817, 55], [966, 184], [1308, 52], [1981, 1127], [2038, 901]], "atoms_Å": "Re 0.000 0.000 0.000; C 1.612 1.194 -1.087; C 1.219 1.961 0.051; C 1.549 1.207 1.207; C 2.166 -0.004 0.802; C 2.194 -0.014 -0.626; H 1.505 1.491 -2.117; H 0.769 2.941 0.035; H 1.388 1.520 2.227; H 2.557 -0.769 1.452; H 2.606 -0.794 -1.245; C -1.437 0.432 -1.146; O -2.296 0.732 -1.862; C -0.344 -1.835 -0.281; O -0.513 -2.969 -0.448; C -2.102 1.546 2.360; P -1.522 -0.070 1.741; C -0.939 -0.871 3.274; C -3.090 -0.940 1.438; H -2.794 1.432 3.196; H -2.599 2.075 1.547; H -1.247 2.141 2.681; H -0.040 -0.367 3.629; H -0.684 -1.908 3.054; H -1.700 -0.843 4.057; H -3.603 -0.469 0.599; H -2.878 -1.975 1.169; H -3.735 -0.917 2.318"}}, {"species": "ReCp(CO)(PMe3)", "name": "carbonyl(cyclopentadienyl)(trimethylphosphine)rhenium", "formula": "C9H14OPRe", "spin": "singlet", "spins_tried": ["singlet", "triplet", "quintet"], "electronic_energies_of_other_low_spins_over_this_one_kJ_per_mol": {"triplet": {"ωB97M-V": 14.6, "PBE0-D3(BJ)": 14.6, "r²SCAN-D4": 10.3, "ωB97M(2)": 31.1}}, "starts_relaxed": {"by the learned potential": 74, "by DFT, until clearly higher": 9}, "in_PBE0-D3(BJ)": {"bonds_to_the_centre": [{"ligand": "Cp", "count": 1, "binds": "by 5 of its 5 possible donor atoms", "distances_Å": {"Re–C": [2.157, 2.164, 2.267, 2.27, 2.279]}, "sum_of_those_bonds'_orders": 1.91, "ligand's_intrinsic_charge_e": -0.33}, {"ligand": "CO", "count": 1, "distances_Å": {"Re–C": 1.881}, "bond_order": 1.37, "relaxed_force_constant_N_per_m": 404, "ligand's_intrinsic_charge_e": -0.27}, {"ligand": "PMe3", "count": 1, "distances_Å": {"Re–P": 2.309}, "bond_order": 0.77, "relaxed_force_constant_N_per_m": 218, "ligand's_intrinsic_charge_e": 0.27}], "angles_degrees": {"C–Re–Cp": [124], "C–Re–P": [91], "Cp–Re–P": [127]}, "centre's_charge_e": {"intrinsic": 0.32, "Bader": 0.82}, "dipole_moment_D": 4.13, "highest_filled_level_eV": -5.11, "orbital_gap_eV": 3.13, "zero_point_energy_kJ_per_mol": 544.9, "entropy_at_298_K_J_per_mol_K": 502, "strongest_harmonic_infrared_bands_[cm⁻¹,km/mol]": [[372, 44], [947, 48], [962, 212], [1302, 43], [1970, 1198]], "atoms_Å": "Re 0.000 0.000 0.000; C -1.125 0.751 1.834; C 0.265 0.821 2.096; C 0.850 1.660 1.084; C -0.218 2.138 0.254; C -1.448 1.587 0.733; H -1.835 0.154 2.388; H 0.783 0.337 2.908; H 1.876 1.987 1.035; H -0.109 2.828 -0.567; H -2.433 1.771 0.338; C -0.165 0.148 -1.868; O -0.255 0.358 -3.010; C 3.025 -0.749 -1.637; P 1.960 -1.200 -0.227; C 1.833 -3.017 -0.453; C 3.148 -1.111 1.161; H 3.294 0.304 -1.554; H 2.464 -0.879 -2.563; H 3.932 -1.357 -1.667; H 1.323 -3.460 0.403; H 1.250 -3.227 -1.350; H 2.820 -3.474 -0.554; H 2.689 -1.525 2.058; H 4.063 -1.662 0.936; H 3.401 -0.069 1.357"}}, {"species": "CO", "name": "carbon monoxide", "formula": "CO", "smiles": "[C-]#[O+]", "spin": "singlet"}], "notes_on_the_results": {"doubts": ["In ωB97M-V the triplet of ReCp(CO)(PMe3) is only 15 kJ/mol higher, which is too little to be sure of its spin."]}, "run_times": ["search over shapes, conformers and spins, with the learned potential OrbMol-v2, 3 runs (2 to 28 atoms): 11 to 493 s each on 4 vCPUs (AMD EPYC, Intel Xeon).", "PBE0-D3(BJ) relaxations and vibrations, in our DFT code, 2 runs (26 to 28 atoms): 1,835 to 4,773 s each on 16 vCPUs (AMD EPYC).", "single points in four functionals, with PBE0's charges and bond orders, in our DFT code, 3 runs (26 to 28 atoms): 306 to 1,083 s each on 16 vCPUs (AMD EPYC).", "PBE0-D3(BJ) relaxations and vibrations, in our DFT code (2 atoms): 6 s on 4 vCPUs (AMD EPYC).", "single points in four functionals, with PBE0's charges and bond orders, in our DFT code (2 atoms): 9 s on 4 vCPUs (AMD EPYC).", "PBE0 single points without and with spin–orbit coupling, in our DFT code (28 atoms): 42 s on 16 vCPUs (AMD EPYC).", "CCSD(T) in a triple-zeta basis, and MP2 in a quadruple-zeta one, in our DFT code, 2 runs (26 to 28 atoms): 74 to 90 s each on one H200.", "PBE0 single points without and with spin–orbit coupling, in our DFT code (26 atoms): 138 s on 8 vCPUs (AMD EPYC).", "PBE0 single points without and with spin–orbit coupling, in our DFT code (2 atoms): 3 s on 4 vCPUs (AMD EPYC).", "CCSD(T) in a triple-zeta basis, and MP2 in a quadruple-zeta one, in our DFT code (2 atoms): 3 s on 4 vCPUs (AMD EPYC).", "PBE0-D3(BJ) single points of the two unrelaxed fragments, in our DFT code (26 atoms): 204 s on 8 vCPUs (AMD EPYC)."]}